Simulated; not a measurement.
{"formula": "MgMoN2", "space_group": "P6_3/mmc", "property": "electronic permittivity and Born charges", "method": {"name": "HSE06 perturbation theory, with the ions held, on the structure from r²SCAN", "program": "dft", "known_error": "In our tests of HSE06 on 19 crystals without moments, the electronic permittivity was typically 2% from the measured one, and at worst 35% too low."}, "notes": ["The indices and the reflectance, at normal incidence, hold well below the gap and above the vibrations, and the polarisability is by Clausius and Mossotti's relation. A single permittivity is a mean over directions, and the single index and the reflectance follow from the mean electronic permittivity. The principal indices are listed lowest first, and the birefringence is their spread.", "Tensors have x along a and y in the plane of a and b, and a Born tensor is that of the atom at its site's listed position, with a row for each direction of the field.", "The structure's stability wasn't tested in HSE06."], "caution": "Some of these results are doubtful; see the notes after them.", "structure": {"cell": {"a": 2.909, "c": 10.527}, "sites": [["Mg", "2a", 0, 0, 0], ["Mo", "2c", "1/3", "2/3", 0.25], ["N", "4f", "1/3", "2/3", 0.6275]], "relaxed_in": "r²SCAN", "starting_structure": "a measured one from the Crystallography Open Database"}, "values": {"electronic_permittivity": 10.8, "refractive_index": 3.29, "principal_refractive_indices": [2.448, 3.639, 3.639], "birefringence": 1.191, "reflectance_below_the_gap": 0.285, "electronic_polarisability_Å3_per_formula_unit": 7.06, "electronic_permittivity_tensor": [[13.2, 0, 0], [0, 13.2, 0], [0, 0, 5.99]], "born_charges_e": [{"site": "Mg", "mean": 2.5, "tensor": [[2.1, 0, 0], [0, 2.1, 0], [0, 0, 3.31]]}, {"site": "Mo", "mean": 1.11, "tensor": [[1.4, 0, 0], [0, 1.4, 0], [0, 0, 0.54]]}, {"site": "N", "mean": -1.81, "tensor": [[-1.75, 0, 0], [0, -1.75, 0], [0, 0, -1.92]]}]}, "ground_state": {"method": "r²SCAN", "program": "dft", "energy_above_hull_meV_per_atom": 0, "magnetic_order": "none"}, "notes_on_the_results": {"notes": ["Where the gap without exact exchange is narrow or closed, as it is here, HSE06's electronic permittivity can be far off.", "The remaining notes are on the crystal's structure and ground state.", "At its size, the gap in r²SCAN is typically 20 to 40% too narrow, by our tests, and can be under half the real one."]}, "run_times": {"this_property": ["HSE06 single point (8 atoms, 72 k-points): 6 s on 16 vCPUs (AMD EPYC).", "HSE06 DFPT permittivity and Born charges with their ground state (8 atoms, 72 k-points, 784-point k-mesh for the field's response in a reduced basis, 32-point k-mesh for the exact exchange in that response): 4.1 min on 16 vCPUs (AMD EPYC).", "Together these used 68 vCPU-minutes."]}}